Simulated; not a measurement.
{"formula": "C13H8CuN7S", "space_group": "P2_1/m", "property": "refractive index and optical absorption", "method": {"name": "r²SCAN+rVV10 by independent particles, moved to HSE06's gap, without excitons, local fields, phonons or spin–orbit coupling", "program": "dft", "known_error": "In our tests on 54 crystals with direct gaps over 1.2 eV, it missed the refractive index measured below the gap by 3% on average, while Abbe numbers were about a quarter too high, and absorption near the edge was often only half the measured."}, "notes": ["The onsets share the error of HSE06's gap. In our tests on 80 compounds of Cu or Ag, HSE06 missed the measured gap by 0.35 eV on average, and was usually too narrow.", "Coordinates of k are in the reciprocal axes of the conventional cell.", "The remaining notes are on the crystal's structure and ground state.", "r²SCAN+rVV10 puts Cu's and Ag's filled d levels too high, so such a compound's gap is typically 0.6 to 1.1 eV too narrow, and can close."], "caution": "Some of these results are doubtful; see the notes after them.", "structure": {"cell": {"a": 5.85, "b": 17.302, "c": 6.442, "beta": 105.61}, "sites": [["Cu", "2e", 0.0247, 0.25, 0.4538], ["C", "2e", 0.5755, 0.25, 0.6147], ["C", "4f", 0.0094, 0.038, 0.6731], ["C", "4f", 0.0179, 0.0801, 0.8719], ["C", "4f", 0.1751, 0.6512, 0.906], ["C", "4f", 0.189, 0.6111, 0.094], ["C", "4f", 0.2269, 0.1298, 0.2184], ["C", "4f", 0.2293, 0.0887, 0.0347], ["N", "2e", 0.7376, 0.25, 0.5397], ["N", "4f", 0.029, 0.1622, 0.2479], ["N", "4f", 0.2008, 0.534, 0.4771], ["N", "4f", 0.2107, 0.0047, 0.6534], ["H", "4f", 0.3324, 0.6767, 0.8758], ["H", "4f", 0.3579, 0.6039, 0.2126], ["H", "4f", 0.3879, 0.1372, 0.348], ["H", "4f", 0.3928, 0.0631, 0.02], ["S", "2e", 0.3566, 0.25, 0.7287]], "relaxed_in": "r²SCAN+rVV10", "starting_structure": "a measured one from the Crystallography Open Database"}, "values": {"refractive_index_at_long_wavelengths": 2.21, "electronic_permittivity": 4.9, "refractive_index_at_589_nm": 1.99, "refractive_index_at_589_nm_by_polarisation": {"along b": 1.51, "at 52° from c": 2.01, "at 37° from a": 2.46}, "birefringence_at_long_wavelengths": 0.309, "birefringence_at_589_nm": 0.956, "abbe_number": null, "onset_of_direct_absorption_at_1_per_μm_eV": 1.42, "onset_above_band_gap_eV": 0.08, "onset_of_direct_absorption_at_10_per_μm_eV": 1.63, "direct_absorption_at_589_nm_per_μm": 16, "efficiency_of_an_ideal_solar_cell_0.5_μm_thick_by_direct_absorption_percent": 31.1}, "ground_state": {"method": "r²SCAN+rVV10", "program": "dft", "energy_above_hull_meV_per_atom": 315, "magnetic_order": "none"}, "notes_on_the_results": {"notes": ["Every transition is moved up by 0.86 eV, which makes the least direct gap 1.35 eV, as in HSE06. That is also its band gap.", "The transition across r²SCAN+rVV10's least direct gap, at the zone-boundary point k = (0.5, 0, −0.5), is forbidden or nearly so: its Kane energy 2|p|²/m is under 0.01 eV. The first transition at that point whose mean Kane energy is 1 eV or more lies 2.83 eV higher.", "Some polarisation reaches 1 per μm at 1.39 eV, and at 1.52 eV all of them do, a spread of 0.13 eV. The first polarisation lies at 14° from a and the last nearly perpendicular to the ab plane, 82° apart.", "Up to 8 eV, the mean ε₂, smoothed by 0.1 eV, has 5 peaks, of which the lowest in energy and the most prominent are 4.2 at 1.7 eV, 2.8 at 2.9 eV, 7.8 at 4.4 eV and 3.9 at 5.6 eV.", "Light of 589 nm lies above the direct gap, so the index there is the real part of a complex one, which we haven't tested and which can change fast with the wavelength. The mean index doesn't rise from 656 nm to 486, where it is 2.00 and 1.95, so it has no Abbe number.", "Sunlight (AM1.5G) offers 34.8 mA/cm² above the band gap of 1.35 eV, of which a film 500 nm thick on a mirror, with no reflection at its front, absorbs 32.2. With only the radiative loss of a perfect absorber with that gap, a film's efficiency would be 31.1%. That is as uncertain as the absorption near the edge.", "The shift exceeds the gap that it corrects, so the strength of the absorption near the edge is uncertain. Local fields would lower the index and the absorption most for light polarised perpendicular to its layers. In our tests on four layered semiconductors, that index less the one within the layers was 0.2 to 0.6 too high, so a large birefringence may be half the real one, and a small one many times too small or of the wrong sign.", "The remaining notes are on the crystal's structure and ground state.", "Its volume ends 7% smaller and its cell's b ends 7% shorter than in the measured structure from which it began. The calculation leaves out thermal and zero-point expansion."]}, "run_times": {"this_property": ["HSE06 single point with band energies (60 atoms, 20 k-points, bands at 7 k-points): 40 s on 32 vCPUs (AMD EPYC).", "r²SCAN+rVV10 single point with independent-particle optics (60 atoms, 60 k-points, 30-point k-mesh for the optics, 269 bands, k·p interpolation between the k-points): 66 s on 16 vCPUs (AMD EPYC).", "r²SCAN+rVV10 single point with independent-particle optics (60 atoms, 60 k-points, 1 k-point for the optics, 67 empty bands): 41 s on 16 vCPUs (AMD EPYC).", "Together these used 50 vCPU-minutes."]}}